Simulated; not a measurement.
{"formula": "HfNb4Mn5", "space_group": "P4/mmm", "property": "relaxed structure and formation energy", "method": {"name": "r²SCAN", "program": "dft", "known_error": "On alloys and other crystals with few anions or none in our tests, it missed measured formation enthalpies by 0.05 eV per atom and volumes by 1.5% on average. Its competing phases and elements may have used any of our builds. Put on one zero, their energies agreed within 0.13 meV per atom in nine of ten, but about one magnetic run in fifty ended in another state."}, "notes": ["A learned potential took the relaxation's first steps, and DFT finished it. No distortion of lower symmetry was looked for, except any that an order of spins or orbitals brings, so the crystal may be unstable against one.", "The values with spin–orbit coupling rest on a further run, with no atom moved. All the others leave it out.", "The hull is built from a list of measured and predicted phases of these elements, in the same method. Most of those were relaxed by a learned potential and then loosely by DFT, which in a few left the potential's cell as it was.", "In our tests the cohesive energies of 22 transition metals missed by 0.4 eV per atom on average, and a compound carries its elements' errors in proportion.", "The states at the Fermi level are averaged over about 0.1 eV.", "A label such as Nb1 counts that element's sites, in the structure's order.", "The formation energy is relative to hcp Hf, bcc Nb and antiferromagnetic δ-Mn (lower in r²SCAN than its usual form).", "Our list of phases has no other structure of this formula, so none was compared."], "structure": {"cell": {"a": 3.065, "c": 15.369}, "sites": [["Hf", "1a", 0, 0, 0], ["Nb", "2g", 0, 0, 0.2014], ["Nb", "2g", 0, 0, 0.4005], ["Mn", "1d", 0.5, 0.5, 0.5], ["Mn", "2h", 0.5, 0.5, 0.1077], ["Mn", "2h", 0.5, 0.5, 0.3033]], "relaxed_in": "r²SCAN", "before_relaxation": {"source": "a calculated one from the Alexandria database", "space_group": "P4/mmm", "cell": {"a": 3.084, "c": 15.453}, "sites": [["Hf", "1a", 0, 0, 0], ["Nb", "2g", 0, 0, 0.2014], ["Nb", "2g", 0, 0, 0.4005], ["Mn", "1d", 0.5, 0.5, 0.5], ["Mn", "2h", 0.5, 0.5, 0.1069], ["Mn", "2h", 0.5, 0.5, 0.3031]]}}, "values": {"formation_energy_eV_per_atom": 0.012, "energy_above_hull_meV_per_atom": 94, "cohesive_energy_eV_per_atom": 4.81, "band_gap_eV": 0.0, "states_at_fermi_level_per_eV_per_atom": 0.33, "unenhanced_sommerfeld_coefficient_mJ_per_K2_per_mol_of_atoms": 0.77, "density_g_per_cm3": 9.48, "volume_Å3_per_atom": 14.44, "magnetic_order": "none", "formation_energy_with_spin_orbit_eV_per_atom": 0.008, "band_gap_with_spin_orbit_eV": 0.0, "states_at_fermi_level_with_spin_orbit_per_eV_per_atom": 0.33, "dimensions_of_bonding": 3, "is_polar": false, "nearest_neighbours_Å": {"Nb–Mn": 2.6, "Hf–Mn": 2.73}, "neighbours": {"Hf": "8 Mn at 2.73 Å, 4 Hf at 3.07 Å and 2 Nb at 3.09 Å", "Nb1": "8 Mn (4 at 2.60 and 4 at 2.67 Å), 5 Nb (1 at 3.06 and 4 at 3.07 Å) and 1 Hf at 3.09 Å", "Nb2": "8 Mn (4 at 2.63 and 4 at 2.65 Å) and 6 Nb (2 at 3.06 and 4 at 3.07 Å)", "Mn1": "8 Nb at 2.65 Å and 6 Mn (2 at 3.02 and 4 at 3.07 Å)", "Mn2": "4 Nb at 2.60 Å, 4 Hf at 2.73 Å and 5 Mn (1 at 3.01 and 4 at 3.07 Å)", "Mn3": "8 Nb (4 at 2.63 and 4 at 2.67 Å) and 6 Mn (1 at 3.01, 1 at 3.02 and 4 at 3.07 Å)"}, "lowest_mixture_of_other_formulas": [{"formula": "HfNb3Mn8", "space_group": "Cm", "share_of_atoms": 0.6, "formation_energy_eV_per_atom": -0.088, "structure_is_from": "Alexandria"}, {"formula": "Nb", "share_of_atoms": 0.25}, {"formula": "HfMn2", "space_group": "P6_3/mmc", "share_of_atoms": 0.15, "formation_energy_eV_per_atom": -0.192, "structure_is_from": "the Materials Project"}], "energy_above_that_mixture_meV_per_atom": 94}, "notes_on_the_results": {"notes": ["No lower state came from starting with parallel or opposed spins."]}, "run_times": {"relaxation_and_ground_state": ["The learned potential PET-OMat, first guess at the structure, which DFT may not use (10 atoms): 8 s on 4 vCPUs (Intel Xeon).", "r²SCAN single point, 12 runs (10 atoms): from 9 s (256 k-points, light settings) to 30 s (256 k-points, spin-polarised, light settings) on 4 vCPUs (AMD EPYC), summing to 4.0 min.", "r²SCAN single point, 5 runs (20 atoms, 128 k-points, spin-polarised, light settings): 13 to 25 s each on 16 vCPUs (AMD EPYC), summing to 79 s.", "r²SCAN relaxation, 2 runs (10 atoms): 8 s (288 k-points, 5 steps) and 13 s (676 k-points, 4 steps) on 16 vCPUs (AMD EPYC).", "r²SCAN single point (10 atoms, 256 k-points, spin-polarised, light settings): 56 s on 4 vCPUs (AMD EPYC).", "r²SCAN single point (20 atoms, 128 k-points, spin-polarised, light settings): 7.4 min on 16 vCPUs (AMD EPYC).", "r²SCAN single point with band energies (10 atoms, 324 k-points, bands at 162 k-points): 10 s on 16 vCPUs (AMD EPYC).", "r²SCAN single point with density of states (10 atoms, 162 k-points, 1,296-point k-mesh for the density of states): 17 s on 4 vCPUs (AMD EPYC).", "r²SCAN+SOC single point with density of states (10 atoms, 162 k-points, 1,296-point k-mesh for the density of states): 25 s on 16 vCPUs (AMD EPYC).", "Together these used 2.9 vCPU-hours."]}}